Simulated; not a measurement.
{"formula": "LiNi6Si6", "space_group": "P6/mmm", "property": "optical response and colour of a metal", "method": {"name": "r²SCAN", "program": "dft", "known_error": "In our tests on 21 metals, its reflectance near 633 nm missed the measured one by 4 percentage points in the median, but by 19 to 28 in copper, TiN and AuAl₂, and in an earlier test by 38 in VN."}, "notes": ["The spectrum is that of independent particles, without local fields or spin–orbit coupling. The free electrons' damping isn't calculated, but taken as 0.1 eV. The transitions between bands are smeared by 0.1 eV, and their lifetimes, which would smooth peaks and dips, are left out.", "A reflectance is a flat surface's at normal incidence, and the colour is that of its mirror reflection in daylight. They and ε are means over polarisations. The film is free-standing and has that mean ε, and the sunlight is AM1.5G. The sphere is far smaller than the wavelength, and a value for a range is a mean over photon energy. The dip is the lowest clear local minimum from 390 to 750 nm, and its place is only rough.", "The lowest plasmon is taken as the first energy at which ε₁ rises through zero with an ε₂ under 2, or under 5 if that zero is sharp. The strongest peak of energy loss can lie far higher. Over 8 eV ε₁ often grazes zero, so the plasmon can be many eV wide, and another zero could have counted. Its energy hasn't been tested against measurement."], "values": {"unscreened_plasma_energy_of_free_electrons_eV": 4.0, "least_unscreened_plasma_energy_over_polarisations_eV": 2.51, "polarisation_of_plasmon_and_onset": "along c", "lowest_plasmon_eV": 19.98, "interband_onset_eV": null, "reflectance_percent": {"450 nm": 40, "550 nm": 45, "633 nm": 53, "650 nm": 56}, "permittivity_at_633_nm": {"ε1": -1.5, "ε2": 15}, "dip_in_reflectance": {"wavelength_nm": 470, "reflectance_percent": 39}, "interband_ε2": {"0.5 eV": 69, "0.75 eV": 42, "1 eV": 28, "1.25 eV": 20, "1.5 eV": 21, "2 eV": 14, "3 eV": 13, "5 eV": 13}, "plasmonic_quality_−ε1/ε2_at_633_nm": 0.1, "colour_CIELAB": {"L*": 73, "a*": 4, "b*": 6, "C*": 7}, "sunlight_absorbed_by_an_opaque_piece_percent": 46, "daylight_through_a_10_nm_film_percent": 34, "width_of_hyperbolic_range_eV": 0.0, "absorption_of_a_small_sphere_in_water_um2_per_um3": {"400 to 700 nm": 15, "700 to 1350 nm": 4.9}, "mean_interband_ε2_from_800_to_2500_nm": 33}, "structure": {"cell": {"a": 8.374, "c": 7.529}, "sites": [["Li", "1a", 0, 0, 0], ["Li", "2d", "1/3", "2/3", 0.5], ["Ni", "6i", 0.5, 0, 0.2449], ["Ni", "12o", 0.1668, 0.3336, 0.252], ["Si", "2e", 0, 0, 0.3435], ["Si", "4h", "1/3", "2/3", 0.1568], ["Si", "6j", 0.3305, 0, 0], ["Si", "6k", 0.3367, 0, 0.5]], "relaxed_in": "r²SCAN", "starting_structure": "a measured one from the Crystallography Open Database"}, "ground_state": {"method": "r²SCAN", "program": "dft", "energy_above_hull_meV_per_atom": 8, "magnetic_order": "none"}, "notes_on_the_results": {"notes": ["The free electrons' plasma energy is 4.00 eV (2.5 across c and 6.0 along c). The plasmon is given for light polarised along c, where the crystal conducts best. That polarisation's ε₁ first rises through zero at 2.49 eV, but with an ε₂ of 10 that is too damped to count as a plasmon. The lowest zero that is sharp, or has little loss, is the plasmon at 19.98 eV.", "Up to 8 eV, the mean ε₂ of the transitions between bands has a local peak of 14 at 3.7 eV. For light polarised along c, the ε₂ of the transitions between bands is already over 1 at 0.3 eV, the lowest energy that is looked at, so no onset is given. A clear window, in which it stays under 1 just above the plasmon, is looked for only where the plasmon lies under 5 eV.", "At 633 nm, by axis, ε is 1.4 + 17i across c and −7.1 + 11i along c. Depending on the polarisation, it reflects 50% across c and 60% along c, a contrast of 11 points by the unrounded values.", "The absorption of a small sphere of it in water has no strong, clear peak between 0.5 and 5 eV, but rises to 37 μm² per μm³ by 5 eV. The sphere's plasmon needs ε₁ near −3.5 and a small ε₂.", "From 1.03 eV to 2.49 eV, ε₁ is negative for one polarisation and positive for another, and that is the widest of several such stretches. But to count as hyperbolic it has to be larger in size than ε₂ in both, and no such range is 0.05 eV wide. Within that stretch it comes nearest at 1.40 eV, where ε is 12 + 17i across c and −21 + 25i along c."]}, "run_times": {"this_property": ["r²SCAN single point with independent-particle optics (39 atoms, 162 k-points, 443 bands, k·p interpolation between the k-points): 93 s on 16 vCPUs (AMD EPYC)."]}}